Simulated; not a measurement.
{"step": "H in a bond of the channel → H on the interface's O, in a cell of charge +1", "site": "one of the stack's own O atoms", "place": "0.6 Å into the amorphous Al₂O₃ from interface 2, the lower cation-terminated (001) face of In₀.₅Ga₀.₅As under Al₂O₃", "stack": "Al₂O₃ on cation-terminated In₀.₅Ga₀.₅As(001)", "series": ["a proton that crosses the interface in a stack of Al₂O₃ on cation-terminated In₀.₅Ga₀.₅As(001)"], "model": "The clean cell has 262 atoms and is 11.8 × 11.7 Å in the plane. It repeats 19 Å of In₀.₅Ga₀.₅As and 13 Å of amorphous Al₂O₃, with no vacuum. The cell is a periodic stack of 19 Å of In₀.₅Ga₀.₅As(001), at its own r²SCAN lattice in the plane, and 13 Å of amorphous Al₂O₃, of about 3.2 g/cm³. The alloy is ordered, with In and Ga in alternate planes that are normal to the interface. The channel's two faces have 19 In–O, 14 Ga–O and 2 Ga–H bonds. The film has just enough oxygen to close every shell. The learned potentials NEP89 and PET-MAD melted the film and cooled it over about 140 ps, with restraints that kept the faces' chosen bonds, the layers and a small dipole, and kept it from crystallising. It was chosen from several such quenches for a clean gap and a weak field in the channel, in r²SCAN. r²SCAN made and undid 12 defects in it, to let it settle, and relaxed its atoms and its period. A real interface has many local structures, and this is only one model. The disorder of so small a cell leaves a built-in field of about 0.5 V/nm in the film, in HSE06, which shifts its levels with depth.", "method": "Plane-wave PAW DFT in our DFT code, with waves that fade out about a cutoff of 510 eV and end at 561, the one k-point (¼, ¼, ¼) and 0.01 eV of Gaussian smearing. A model of springs sketched routes for this step, with its possible partners and the sides from which they meet. A learned potential followed those, and proposed 3 routes. The meta-GGA r²SCAN took a single point at each one's top, and relaxed the ends of the lowest 1, with all atoms free in a fixed lattice. It ran a climbing-image nudged elastic band of five inner images on 1 of them. The screened hybrid HSE06 then relaxed that route's ends and band again. The values in the double range-separated hybrid HISS are single points on HSE06's structures. A charge's periodic images are removed by this study's own solution of Komsa and Pasquarello's model for layered dielectrics. A band edge is the bulk's in the same functional, lined up by the potential in its layer. Every functional's start, top and end were solved with a search for lower electronic states. This is one step at one site of one model, and another mechanism can be lower. The energies have no vibrations, tunnelling or temperature.", "known_errors": "Against 10 measured activation energies of H₂'s reaction with dangling bonds and of the H's loss, with zero-point terms, HSE06 was 0.35 eV off on average (16% of their size). That missed our marks, but beat predicting no change between like cases. The others' mean misses were: HISS 0.36 eV (17%), r²SCAN 0.39 eV (18%). At the Si and Ge of a channel, its barriers counted from H₂ in the gas were on average 0.33 eV too low (21%), and its energies to free an H atom 0.48 eV too high (18%). Some of the measured barriers count from H₂ dissolved in the oxide, which could move that first error by 0.1 eV (6%) either way. Those are all in Si, SiGe, SiC or SiO₂, and no other material's, passivant's or step's energy was checked. In 162 cases drawn at random, a wider search from another seed found a top over 0.1 eV lower in r²SCAN for 11, by up to 1.05 eV (65% of its barrier). In 124 cases, VASP's r²SCAN barrier on the same structures differed by 0.01 eV on average (0.9%).", "notes": ["In HSE06 and r²SCAN H263 starts on As16 alone, and not midway in a bond."], "conventions": "The reaction energy is the end's less the start's. Each is this route's own local minimum, with the reactants or the products side by side, and their lowest form can lie well under it. Atoms keep their numbers in the clean stack, but for added ones and the site's own H, which follow those, and z runs across the layers. Each near atom is given in one periodic image, so a bond may cross the cell's edge. An IAO charge is an atom's charge in our DFT code's intrinsic atomic orbitals. This thin cell's gap is wider than the bulk's, so it can hold a carrier on atoms that it would leave in a thick layer.", "bonds_in_HSE06": {"broken": ["As16–H263"], "formed": ["In1–As16", "O126–H263"]}, "barrier_eV": {"HSE06": 0.66, "HISS": 0.86, "r²SCAN": 0.6}, "reverse_barrier_eV": {"HSE06": 1.29, "HISS": 1.43, "r²SCAN": 1.16}, "reaction_energy_eV": {"HSE06": -0.64, "HISS": -0.58, "r²SCAN": -0.56}, "agreement_of_the_functionals": {"spread_of_the_barrier": "0.26 eV, or 39% of HSE06's barrier", "all_give_the_reaction_energy_one_sign": true}, "paths": {"HSE06": {"distance_along_it_angstrom": [0.0, 0.53, 1.11, 1.72, 2.22, 2.69, 3.22], "uncorrected_energy_eV": [0.0, 0.04, 0.25, 0.66, -0.28, -0.6, -0.65], "lengths_angstrom": {"In1–As16": [3.63, 3.53, 3.3, 3.05, 2.99, 2.88, 2.83], "In1–H263": [2.24, 2.27, 2.36, 2.41, 2.51, 2.67, 2.82], "As16–H263": [1.52, 1.53, 1.54, 1.75, 2.27, 2.58, 2.77], "O126–H263": [2.91, 2.66, 2.21, 1.53, 1.01, 0.98, 0.97]}}, "r²SCAN": {"distance_along_it_angstrom": [0.0, 0.6, 1.18, 1.72, 2.17, 2.69, 3.17], "uncorrected_energy_eV": [0.0, 0.05, 0.28, 0.6, -0.16, -0.53, -0.57], "lengths_angstrom": {"In1–As16": [3.59, 3.46, 3.22, 3.01, 2.97, 2.86, 2.82], "In1–H263": [2.19, 2.22, 2.33, 2.4, 2.47, 2.66, 2.8], "As16–H263": [1.52, 1.53, 1.55, 1.75, 2.21, 2.58, 2.76], "O126–H263": [2.88, 2.58, 2.14, 1.54, 1.03, 0.98, 0.98]}}}, "hydrogen's_vibrations_in_r²SCAN": {"moving_atoms_with_all_others_held": ["H263"], "harmonic_modes_per_cm": {"start": [447, 528, 2092], "top": ["902i", 859, 1013], "end": [475, 1075, 3447]}, "zero_point_energy_to_add_eV": {"barrier": {"H": -0.074, "D": -0.052}, "reverse_barrier": {"H": -0.194, "D": -0.137}, "reaction_energy": {"H": 0.12, "D": 0.085}}}, "rates": {"about": "Estimates as (kT/h) exp(−barrier/kT), with any zero-point term above, and with no entropy or tunnelling. They are for atoms that already lie as at that end, so the supply of a reactant isn't in them. A barrier under 0.15 eV has none, nor has a path with no top between its ends, or an end that is held or that lies over a dip. The isotope ratio is from the harmonic partition functions of the modes above. An error of 0.1 eV is a factor of 18 at 125 °C, and of 6 at 400 °C.", "forward at 125 °C": {"log10_per_second": {"HSE06": 5.5, "HISS": 3.0, "r²SCAN": 6.3}, "spread_in_decades": 3.3, "rate_over_that_with_D_for_every_moving_H": 2.3}, "forward at 400 °C": {"log10_per_second": {"HSE06": 8.8, "HISS": 7.3, "r²SCAN": 9.2}, "spread_in_decades": 1.9, "rate_over_that_with_D_for_every_moving_H": 1.8}, "reverse at 125 °C": {"log10_per_second": {"HSE06": -1.0, "HISS": -2.7, "r²SCAN": 0.7}, "spread_in_decades": 3.4, "rate_over_that_with_D_for_every_moving_H": 5.6}, "reverse at 400 °C": {"log10_per_second": {"HSE06": 4.9, "HISS": 3.9, "r²SCAN": 5.9}, "spread_in_decades": 2.0, "rate_over_that_with_D_for_every_moving_H": 2.9}}, "electrons_in_HSE06": {"gap of In₀.₅Ga₀.₅As, eV": 0.52, "start": {"iao_charges": {"H263": -0.02, "In1": 1.01, "As16": 0.0, "O126": -0.85}}, "top": {"iao_charges": {"H263": 0.18, "In1": 0.97, "As16": -0.19, "O126": -0.8}}, "end": {"iao_charges": {"H263": 0.39, "In1": 0.88, "As16": -0.25, "O126": -0.73}}}, "ends_in_HSE06": {"start": [{"atom": "H263", "bonds_angstrom": {"As16": 1.519}}, {"atom": "In1", "bonds_angstrom": {"O251": 2.097, "O121": 2.123, "O119": 2.133, "As9": 2.589}, "bond_angles_degrees": [83.2, 85.8, 96.0, 104.1, 105.5, 170.4]}, {"atom": "As16", "bonds_angstrom": {"H263": 1.519, "Ga8": 2.429, "Ga22": 2.442, "In19": 2.621}, "bond_angles_degrees": [93.0, 103.2, 106.5, 109.9, 114.4, 124.9]}, {"atom": "O126", "bonds_angstrom": {"Al213": 1.758, "Ga6": 1.836}, "bond_angles_degrees": [134.2]}], "end": [{"atom": "H263", "bonds_angstrom": {"O126": 0.972}}, {"atom": "In1", "bonds_angstrom": {"O119": 2.083, "O251": 2.162, "O121": 2.268, "As9": 2.622, "As16": 2.83}}, {"atom": "As16", "bonds_angstrom": {"Ga8": 2.418, "Ga22": 2.446, "In19": 2.608, "In1": 2.83}, "bond_angles_degrees": [98.1, 100.3, 105.5, 110.2, 113.5, 126.4]}, {"atom": "O126", "bonds_angstrom": {"H263": 0.972, "Al213": 1.864, "Ga6": 2.074}, "bond_angles_degrees": [96.7, 105.1, 143.2]}]}, "near_atoms_in_HSE06_angstrom": {"start": {"H263": [0.56, -0.87, 0.49], "O126": [-0.02, 1.38, -1.25], "As16": [0.02, -1.65, 1.68], "In1": [2.28, -0.06, -0.68], "Al213": [-0.03, 0.4, -2.71], "O251": [1.21, -0.95, -2.25], "Ga6": [-1.19, 2.58, -0.5], "O120": [-2.34, -1.55, -0.41], "Ga22": [-1.4, -0.01, 2.81], "Ga8": [-1.45, -3.0, 0.3], "As13": [-2.66, 1.39, 1.17], "O260": [-1.35, -0.68, -3.18], "Al220": [-2.5, -1.53, -2.17], "As9": [3.24, 1.26, 1.33], "O119": [3.37, -1.9, -0.73], "O121": [3.2, 1.12, -2.18], "O128": [-0.27, -3.93, -0.78], "O201": [0.94, 1.08, -4.09], "O165": [-2.0, 1.67, -3.47], "In19": [1.79, -3.17, 2.87], "O117": [-2.42, 3.69, -1.53], "Al197": [2.94, 2.86, -2.5], "O227": [1.42, 3.49, -3.28], "Al161": [4.21, -2.4, -2.18], "Al258": [4.4, 0.53, -3.3]}, "top, those over 0.1 Å from the start": {"H263": [0.0, 0.0, 0.0], "O126": [-0.16, 1.1, -1.05], "As16": [0.16, -1.21, 1.25], "In1": [2.33, -0.16, -0.61], "Al213": [-0.03, 0.3, -2.67], "Ga6": [-1.28, 2.53, -0.42], "Ga8": [-1.34, -2.88, 0.28], "As13": [-2.76, 1.4, 1.22], "In19": [1.71, -2.93, 2.69]}, "end, those over 0.1 Å from the start": {"H263": [-0.45, 0.59, -0.51], "O126": [-0.27, 1.25, -1.2], "As16": [0.37, -1.32, 1.33], "In1": [2.24, -0.25, -0.5], "Al213": [-0.01, 0.28, -2.77], "Ga6": [-1.39, 2.78, -0.35], "O120": [-2.28, -1.47, -0.45], "Ga22": [-1.19, -0.05, 2.71], "Ga8": [-1.23, -2.81, 0.3], "As9": [3.35, 1.31, 1.29], "O121": [3.13, 1.07, -2.12], "In19": [1.71, -3.01, 2.79]}}, "run_times": ["r²SCAN relaxation in our DFT code (262 atoms): 176 s on 16 vCPUs (AMD EPYC).", "r²SCAN single point with a search for lower states in our DFT code, 4 runs (262 to 263 atoms): 114 to 387 s each on 32 vCPUs (AMD EPYC, Intel Xeon).", "sketches of the reaction's routes from a model of springs: 4 s on 2 vCPUs (AMD EPYC).", "searches for saddles and their ends with a learned potential, and not DFT (263 atoms): 29 s on one shared H100.", "r²SCAN single point in our DFT code, 3 runs (263 atoms): 103 to 114 s each on 16 vCPUs (AMD EPYC).", "r²SCAN relaxation of a reaction's end in our DFT code, 2 runs (263 atoms): 194 to 222 s each on 16 vCPUs (AMD EPYC).", "r²SCAN elastic band in our DFT code (263 atoms): 838 s on 32 vCPUs (AMD EPYC).", "HSE06 relaxation in our DFT code (262 atoms): 330 s on 32 vCPUs (AMD EPYC).", "HSE06 single point with a search for lower states in our DFT code, 3 runs (262 to 263 atoms): 51 to 55 s each on one H200.", "HSE06 relaxation of a reaction's end in our DFT code (263 atoms): 27 s on one H200.", "HSE06 relaxation of a reaction's end in our DFT code (263 atoms): 22 s on one H100.", "HSE06 elastic band in our DFT code (263 atoms): 133 s on one H200.", "HSE06 single point with a search for lower states in our DFT code (263 atoms): 56 s on one H100.", "HISS single point with a search for lower states in our DFT code, 3 runs (263 atoms): 76 to 120 s each on one H200.", "HISS single point with a search for lower states in our DFT code (262 atoms): 74 s on one H100.", "r²SCAN displacements of hydrogen in our DFT code, 3 runs (263 atoms): 412 to 850 s each on 16 vCPUs (AMD EPYC, Intel Xeon)."]}